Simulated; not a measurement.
{"formula": "LaPt3P", "space_group": "I4mm", "property": "electric field gradients and quadrupole couplings", "method": {"name": "r²SCAN", "program": "dft", "known_error": "In our tests on 74 crystals, 83 quadrupole couplings of various elements lay typically 10% from the measured ones, and within 25% four times in five, though small ones can be far off."}, "notes": ["The gradients are for atoms at rest. Vzz is the tensor's principal value of largest size. A coupling is the size of eQVzz/h, for the isotope's tabulated quadrupole moment Q (Stone, IAEA, INDC(NDS)-0833, 2021). A site's number counts its element's sites in the structure's order.", "Spin–orbit coupling is left out, which can move the gradients at and beside Pt. In our tests it moved some heavy elements' by next to nothing, and Bi's in Bi₂Se₃ by over half."], "caution": "Some of these results are doubtful; see the notes after them.", "structure": {"cell": {"a": 4.082, "c": 11.003}, "sites": [["La", "2a", 0, 0, 0], ["Pt", "2a", 0, 0, 0.4205], ["Pt", "4b", 0, 0.5, 0.2407], ["P", "2a", 0, 0, 0.6294]], "relaxed_in": "r²SCAN", "starting_structure": "a calculated one from the Alexandria database"}, "values": {"sites": {"La": {"Vzz_1e21_V_per_m2": -0.56, "asymmetry": 0.0, "Vzz_axis": "along c", "isotope": "139La", "quadrupole_coupling_size_MHz": 2.77, "highest_NQR_line_MHz": 0.594}, "Pt1": {"Vzz_1e21_V_per_m2": null}, "Pt2": {"Vzz_1e21_V_per_m2": null}, "P": {"Vzz_1e21_V_per_m2": -0.85, "asymmetry": 0.0}}}, "ground_state": {"method": "r²SCAN", "program": "dft", "energy_above_hull_meV_per_atom": 33, "magnetic_order": "none"}, "notes_on_the_results": {"notes": ["In 10²¹ V/m², Vzz comes out as −25.5 (asymmetry 0.00) at Pt1 and −3.12 (asymmetry 0.95) at Pt2. That isn't given as a value, since it's what is left of large parts that cancel, on which our codes have disagreed.", "At P, a coarser mesh of k-points may change the gradient by up to a quarter, or by 0.04 × 10²¹ V/m² where it is small.", "Where the asymmetry is near 1, Vzz's sign and axis say little.", "The remaining notes are on the crystal's structure and ground state.", "The crystal lies 33 meV per atom above another structure of this formula, one from our own calculations in space group P4/nmm."]}, "run_times": {"this_property": ["r²SCAN single point with electric field gradients, 2 runs (5 atoms): 29 s (2,048 k-points) and 51 s (4,608 k-points) on 4 vCPUs (AMD EPYC)."]}}